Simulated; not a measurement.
{"formula": "YGaO3", "space_group": "C2/c", "property": "phonon spectrum", "method": {"name": "harmonic phonons by finite displacements in r²SCAN", "program": "The DFT code for the forces and phonopy 4.13 for the interpolation, with our own scripts for the force constants and sums", "known_error": "In our tests of r²SCAN on insulators without moments, the highest optical frequency at Γ, without any longitudinal shift, was typically 1.3% from the measured one (91 crystals) and the entropy at 298 K 1.2% (62), with nine in ten within about 6 and 4%, but one soft polar mode was 30% too low."}, "notes": ["The force constants are from frozen waves at 6 distinct wavevectors, on a superlattice that is at least 11 Å across.", "The LO–TO splitting is from Born charges and ε∞ found by perturbation theory with r²SCAN.", "The optical frequencies at Γ are without the shift of the longitudinal modes.", "The sums over the modes are given whether or not the crystal survives to each temperature, and leave out anharmonicity and thermal expansion.", "An instability between the calculated wavevectors could be missed, as could a weak one to a uniform strain.", "The Debye temperature is that of a Debye spectrum with the same mean frequency, and can lie far from the usual one, which rests on the sound waves.", "The dispersion's lines are in the reciprocal axes of the conventional cell, and run from Γ up to the wave that doubles the primitive cell. A point with * is interpolated, which is least sure for the lowest branches, and can make a real mode imaginary. At ζ = 0 the longitudinal modes have their shift for that direction.", "Wavevectors q are in the reciprocal axes of the conventional cell.", "The remaining notes are on the crystal's structure and ground state.", "Another structure of this formula, one from the Materials Project in space group P6_3cm, lies 17 meV per atom below the crystal.", "The gap in r²SCAN is typically 20 to 30% too narrow, by our tests."], "caution": "The crystal's structure or ground state is in some doubt; see the notes after the results.", "structure": {"cell": {"a": 10.177, "b": 9.454, "c": 5.655, "beta": 101.61}, "sites": [["Y", "4e", 0, 0.0973, 0.25], ["Y", "4e", 0, 0.6925, 0.25], ["Ga", "8f", 0.2041, 0.4068, 0.2843], ["O", "8f", 0.1115, 0.1013, 0.6377], ["O", "8f", 0.1196, 0.258, 0.1169], ["O", "8f", 0.1442, 0.4416, 0.5726]], "relaxed_in": "r²SCAN", "starting_structure": "a calculated one from the Alexandria database"}, "values": {"has_imaginary_modes": false, "highest_frequency_cm-1": 768, "optical_frequencies_at_gamma_cm-1": [54, 83, 95, 105, 133, 134, 135, 142, 148, 150, 161, 165, 192, 197, 211, 214, 223, 237, 239, 250, 252, 265, 272, 278, 281, 303, 318, 325, 328, 339, 344, 364, 371, 371, 393, 393, 400, 401, 423, 465, 465, 484, 499, 522, 536, 589, 594, 601, 607, 621, 637, 647, 680, 711, 713, 717, 737], "highest_longitudinal_frequency_at_gamma_cm-1": 753, "frequencies_at_zone_boundary_cm-1": {"q = (1/2, 1/2, 0)": [42, 68, 69, 79, 83, 102, 118, 122, 128, 140, 145, 151, 159, 171, 184, 185, 197, 207, 208, 219, 235, 237, 245, 262, 264, 273, 276, 296, 308, 310, 320, 328, 347, 359, 367, 373, 377, 390, 396, 400, 417, 430, 456, 477, 497, 502, 524, 546, 593, 594, 604, 614, 640, 648, 664, 698, 711, 715, 727, 759], "q = (0, 0, 1/2)": [65, 65, 78, 78, 93, 93, 111, 111, 142, 142, 149, 149, 159, 159, 174, 174, 192, 192, 220, 220, 229, 229, 238, 238, 260, 260, 287, 287, 314, 314, 327, 327, 349, 349, 356, 356, 384, 384, 410, 410, 442, 442, 477, 477, 494, 494, 536, 536, 598, 598, 608, 608, 653, 653, 683, 683, 712, 712, 728, 728], "q = (1, 0, 0)": [71, 78, 83, 85, 100, 102, 112, 113, 133, 136, 142, 145, 167, 187, 190, 191, 193, 199, 211, 217, 226, 234, 239, 264, 268, 275, 285, 292, 314, 314, 315, 321, 347, 348, 371, 372, 373, 389, 390, 405, 410, 410, 467, 479, 493, 496, 522, 562, 594, 595, 600, 630, 636, 645, 664, 698, 711, 713, 723, 768], "q = (1/2, 1/2, 1/2)": [78, 82, 93, 99, 104, 117, 119, 123, 132, 136, 146, 148, 159, 161, 180, 190, 190, 202, 208, 210, 214, 228, 239, 244, 272, 278, 287, 296, 302, 315, 317, 324, 342, 344, 349, 358, 383, 396, 399, 414, 432, 439, 456, 480, 488, 496, 538, 550, 597, 598, 616, 622, 634, 651, 670, 688, 712, 717, 726, 737], "q = (1, 0, 1/2)": [90, 90, 112, 112, 118, 118, 123, 123, 131, 131, 144, 144, 155, 155, 175, 175, 204, 204, 218, 218, 230, 230, 257, 257, 268, 268, 285, 285, 300, 300, 318, 318, 338, 338, 355, 355, 391, 391, 403, 403, 429, 429, 461, 461, 496, 496, 544, 544, 601, 601, 609, 609, 653, 653, 680, 680, 713, 713, 734, 734]}, "dispersion_cm-1": {"(ζ, 0, 0)": {"ζ = 0": [0, 0, 0, 54, 83, 95, 105, 133, 135, 142, 143, 148, 150, 161, 166, 192, 211, 213, 223, 236, 237, 239, 250, 265, 267, 272, 278, 281, 303, 325, 328, 330, 343, 344, 367, 371, 371, 393, 393, 401, 403, 423, 465, 484, 499, 499, 522, 536, 594, 594, 601, 621, 637, 647, 680, 701, 713, 717, 737, 742], "ζ = 1/2*": [49, 51, 71, 83, 94, 96, 99, 121, 122, 137, 142, 149, 152, 175, 176, 193, 206, 209, 219, 228, 233, 239, 244, 256, 271, 274, 284, 287, 311, 319, 323, 324, 342, 345, 367, 374, 375, 391, 392, 403, 404, 415, 466, 476, 497, 501, 522, 548, 594, 594, 603, 620, 642, 646, 672, 699, 711, 720, 721, 758], "ζ = 1": [71, 78, 83, 85, 100, 102, 112, 113, 133, 136, 142, 145, 167, 187, 190, 191, 193, 199, 211, 217, 226, 234, 239, 264, 268, 275, 285, 292, 314, 314, 315, 321, 347, 348, 371, 372, 373, 389, 390, 405, 410, 410, 467, 479, 493, 496, 522, 562, 594, 595, 600, 630, 636, 645, 664, 698, 711, 713, 723, 768]}, "(0, ζ, 0)": {"ζ = 0": [0, 0, 0, 54, 83, 95, 105, 133, 134, 135, 142, 150, 161, 165, 174, 192, 197, 211, 214, 223, 237, 239, 251, 252, 265, 272, 278, 281, 303, 318, 325, 328, 339, 364, 371, 371, 393, 393, 394, 400, 423, 465, 465, 482, 484, 515, 522, 543, 589, 594, 601, 607, 637, 644, 647, 699, 711, 713, 737, 753], "ζ = 1/2*": [55, 63, 73, 79, 91, 101, 102, 118, 126, 144, 148, 153, 157, 175, 180, 184, 188, 206, 212, 219, 233, 236, 253, 262, 263, 272, 284, 290, 300, 309, 320, 334, 344, 356, 370, 371, 384, 385, 397, 401, 420, 436, 465, 483, 491, 501, 523, 555, 591, 593, 602, 616, 634, 649, 652, 698, 711, 714, 728, 762], "ζ = 1": [71, 78, 83, 85, 100, 102, 112, 113, 133, 136, 142, 145, 167, 187, 190, 191, 193, 199, 211, 217, 226, 234, 239, 264, 268, 275, 285, 292, 314, 314, 315, 321, 347, 348, 371, 372, 373, 389, 390, 405, 410, 410, 467, 479, 493, 496, 522, 562, 594, 595, 600, 630, 636, 645, 664, 698, 711, 713, 723, 768]}, "(0, 0, ζ)": {"ζ = 0": [0, 0, 0, 54, 83, 95, 105, 133, 135, 140, 142, 148, 150, 161, 168, 192, 198, 211, 214, 223, 237, 239, 250, 257, 265, 272, 278, 281, 303, 318, 325, 328, 344, 364, 371, 371, 388, 393, 393, 401, 423, 445, 465, 484, 499, 511, 522, 536, 591, 594, 601, 621, 637, 647, 680, 696, 713, 717, 730, 737], "ζ = 1/4*": [43, 50, 61, 81, 92, 99, 113, 123, 127, 140, 140, 147, 149, 164, 169, 181, 183, 199, 216, 227, 231, 235, 242, 246, 260, 268, 298, 303, 305, 309, 320, 324, 343, 357, 365, 366, 384, 385, 399, 416, 421, 450, 467, 485, 495, 501, 530, 538, 590, 602, 603, 615, 639, 656, 677, 694, 711, 720, 720, 736], "ζ = 1/2": [65, 65, 78, 78, 93, 93, 111, 111, 142, 142, 149, 149, 159, 159, 174, 174, 192, 192, 220, 220, 229, 229, 238, 238, 260, 260, 287, 287, 314, 314, 327, 327, 349, 349, 356, 356, 384, 384, 410, 410, 442, 442, 477, 477, 494, 494, 536, 536, 598, 598, 608, 608, 653, 653, 683, 683, 712, 712, 728, 728]}}, "density_of_states": {"bin_width_cm-1": 40, "percent_of_modes": [0, 4, 8, 9, 7, 8, 7, 8, 7, 7, 5, 3, 4, 3, 3, 5, 4, 5, 3, 0]}, "mean_frequency_cm-1": 350, "mean_frequency_by_element_cm-1": {"Y": 185, "Ga": 250, "O": 438}, "debye_temperature_of_the_mean_frequency_K": 671, "widest_gap_cm-1": 27, "branch_groups": [{"branches": 48, "range_cm-1": [0, 562], "kinetic_energy_percent": {"O": 52, "Y": 25, "Ga": 23}}, {"branches": 8, "range_cm-1": [589, 701], "kinetic_energy_percent": {"O": 90}}, {"branches": 4, "range_cm-1": [710, 768], "kinetic_energy_percent": {"O": 94}}], "zero_point_energy_meV_per_atom": 65.0, "vibrational_free_energy_meV_per_atom": {"50 K": 65, "100 K": 63, "200 K": 54, "298 K": 37, "600 K": -51, "1000 K": -224}, "vibrational_entropy_J_per_K_mol_atoms": {"50 K": 1.3, "100 K": 5.0, "200 K": 13.1, "298 K": 20.1, "600 K": 35.1, "1000 K": 47.3}, "isochoric_heat_capacity_J_per_K_mol_atoms": {"50 K": 3.0, "100 K": 8.1, "200 K": 15.4, "298 K": 19.2, "600 K": 23.2, "1000 K": 24.3}, "isochoric_specific_heat_at_298_K_J_per_g_K": 0.466, "mean_on_site_force_constant_N_per_m": {"Y": 236, "Ga": 358, "O": 213}, "rms_displacement_along_one_axis_at_298_K_Å": {"Y": 0.077, "Ga": 0.071, "O": 0.088}, "rms_displacement_along_one_axis_at_0_K_Å": {"Y": 0.037, "Ga": 0.037, "O": 0.057}, "rms_displacement_by_axis_at_298_K_Å": {"Y": {"a": 0.089, "b": 0.074, "c": 0.067}, "Ga": {"a": 0.067, "b": 0.077, "c": 0.07}, "O": {"a": 0.088, "b": 0.091, "c": 0.083}}}, "ground_state": {"method": "r²SCAN", "program": "dft", "energy_above_hull_meV_per_atom": 55, "magnetic_order": "none"}, "notes_on_the_results": {"notes": ["The zone's boundary is listed only where a wave doubles the cell. The softest mode there has 49% of its kinetic energy on Y, 34% on Ga and 17% on O.", "The remaining notes are on the crystal's structure and ground state.", "Another structure of this formula, one built by analogy in space group Pnma, lies 24 meV per atom below the crystal."]}, "run_times": {"this_property": ["r²SCAN single point (20 atoms, 4×4×4 k-mesh): 24 s on 4 vCPUs (AMD EPYC).", "r²SCAN single point, 138 runs: from 9 s (20 atoms, 4×4×4 k-mesh) to 39 s (40 atoms, 32 k-points) on 16 vCPUs (AMD EPYC), summing to 44 min.", "r²SCAN DFPT permittivity and Born charges with their ground state (20 atoms, 36 k-points, further k-points of its own for the field's response): 17 s on 16 vCPUs (AMD EPYC).", "phonopy, phonon spectrum and thermal properties from given force constants (20 atoms): 6 s on 4 vCPUs (AMD EPYC).", "phonopy, phonon density of states from given force constants (20 atoms): 2 s on 4 vCPUs (AMD EPYC).", "phonopy, phonon dispersion from given force constants (20 atoms): 1 s on 4 vCPUs (AMD EPYC).", "Together these used 12 vCPU-hours."]}}